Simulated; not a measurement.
{"formula": "Ge2V2O7", "space_group": "C2/c", "property": "infrared spectrum", "method": {"name": "r²SCAN+U (U = 1 eV on V), from the harmonic vibrations at Γ and the Born charges, with those charges from Berry phases, and with the electronic permittivity in HSE06", "program": "dft", "known_error": "In our tests of r²SCAN on 200 measured infrared and Raman lines of 41 crystals, half of the frequencies were within 1.6% and nine in ten within 7%, soft ones worst, but no intensity was compared with a measurement; none of those tests was on a magnet."}, "notes": ["In our tests HSE06's electronic permittivity was 5% below the measured one in MnO, and 7 to 25% below PBEsol+U's in four oxides.", "By symmetry, the optical modes are 16Ag + 17Bg, seen in Raman spectra alone; and 15Au + 15Bu, seen in infrared spectra alone.", "Only a few kinds of bond are examined in naming a mode's motion, so it may also stretch others.", "The lines are at their harmonic, transverse frequencies. Stability away from Γ wasn't calculated. Intensities are areas, averaged over directions and for a mole of the formula as it's written. A relative one has the largest as 100, and is null where symmetry forbids the line. Brackets give the direction of the field that is absorbed. Only the main shares of the kinetic energy are given.", "The remaining notes are on the crystal's structure and ground state.", "In our tests on oxides, the gap in r²SCAN with a U missed measured ones by 0.5 eV on average, and was about as often too wide as too narrow.", "r²SCAN+U can choose the wrong magnetic order, or give one to a crystal that really has none."], "structure": {"cell": {"a": 7.238, "b": 8.256, "c": 9.985, "beta": 110.05}, "sites": [["Ge", "8f", 0.1966, -0.0024, 0.2058], ["V", "8f", 0.0529, 0.3268, 0.9795], ["O", "4e", 0, 0.0752, 0.25], ["O", "8f", 0.099, 0.4776, 0.1354], ["O", "8f", 0.1482, 0.1833, 0.6152], ["O", "8f", 0.245, 0.1518, 0.099]], "relaxed_in": "r²SCAN+U (U = 1 eV on V)", "starting_structure": "a calculated one from the Materials Project"}, "values": {"infrared_active_lines": 30, "strongest_line_cm-1": 715, "its_intensity_km_per_mol": 1592, "total_intensity_km_per_mol": 8569, "highest_polar_longitudinal_frequency_cm-1": 956, "lines": [{"frequency_cm-1": 79, "symmetry": "Au (∥ b)", "relative_intensity": 0, "raman_active": false, "kinetic_energy": "O 74%, Ge 21%"}, {"frequency_cm-1": 87, "symmetry": "Bg", "relative_intensity": null, "raman_active": true, "kinetic_energy": "Ge 54%, O 32%"}, {"frequency_cm-1": 88, "symmetry": "Ag", "relative_intensity": null, "raman_active": true, "kinetic_energy": "O 65%, Ge 32%"}, {"frequency_cm-1": 107, "symmetry": "Bu (⊥ b)", "relative_intensity": 0, "raman_active": false, "kinetic_energy": "O 41%, V 35%, Ge 24%"}, {"frequency_cm-1": 110, "symmetry": "Ag", "relative_intensity": null, "raman_active": true, "kinetic_energy": "O 74%, Ge 24%"}, {"frequency_cm-1": 112, "symmetry": "Bg", "relative_intensity": null, "raman_active": true, "kinetic_energy": "O 69%, Ge 29%"}, {"frequency_cm-1": 131, "symmetry": "Bu (⊥ b)", "relative_intensity": 0, "raman_active": false, "kinetic_energy": "O 78%"}, {"frequency_cm-1": 136, "symmetry": "Au (∥ b)", "relative_intensity": 0, "raman_active": false, "kinetic_energy": "V 65%, O 30%"}, {"frequency_cm-1": 146, "symmetry": "Bg", "relative_intensity": null, "raman_active": true, "kinetic_energy": "O 46%, Ge 44%"}, {"frequency_cm-1": 175, "symmetry": "Ag", "relative_intensity": null, "raman_active": true, "kinetic_energy": "Ge 53%, V 26%, O 21%"}, {"frequency_cm-1": 176, "symmetry": "Bu (⊥ b)", "relative_intensity": 3, "raman_active": false, "kinetic_energy": "O 39%, Ge 32%, V 28%"}, {"frequency_cm-1": 178, "symmetry": "Bg", "relative_intensity": null, "raman_active": true, "kinetic_energy": "O 50%, V 34%, Ge 15%"}, {"frequency_cm-1": 197, "symmetry": "Au (∥ b)", "relative_intensity": 7, "raman_active": false, "kinetic_energy": "O 75%, Ge 15%"}, {"frequency_cm-1": 199, "symmetry": "Ag", "relative_intensity": null, "raman_active": true, "kinetic_energy": "V 40%, Ge 31%, O 29%"}, {"frequency_cm-1": 215, "symmetry": "Bu (⊥ b)", "relative_intensity": 17, "raman_active": false, "kinetic_energy": "O 74%, V 18%"}, {"frequency_cm-1": 223, "symmetry": "Au (∥ b)", "relative_intensity": 2, "raman_active": false, "kinetic_energy": "V 50%, O 46%"}, {"frequency_cm-1": 231, "symmetry": "Au (∥ b)", "relative_intensity": 0, "raman_active": false, "kinetic_energy": "Ge 63%, O 31%"}, {"frequency_cm-1": 232, "symmetry": "Bg", "relative_intensity": null, "raman_active": true, "kinetic_energy": "O 54%, V 25%, Ge 20%"}, {"frequency_cm-1": 241, "symmetry": "Ag", "relative_intensity": null, "raman_active": true, "kinetic_energy": "V 77%, O 18%"}, {"frequency_cm-1": 252, "symmetry": "Bg", "relative_intensity": null, "raman_active": true, "kinetic_energy": "O 49%, V 43%"}, {"frequency_cm-1": 263, "symmetry": "Ag", "relative_intensity": null, "raman_active": true, "kinetic_energy": "O 67%, Ge 23%"}, {"frequency_cm-1": 265, "symmetry": "Bu (⊥ b)", "relative_intensity": 16, "raman_active": false, "kinetic_energy": "O 64%, Ge 30%"}, {"frequency_cm-1": 272, "symmetry": "Bg", "relative_intensity": null, "raman_active": true, "kinetic_energy": "O 61%, V 28%"}, {"frequency_cm-1": 283, "symmetry": "Bu (⊥ b)", "relative_intensity": 13, "raman_active": false, "kinetic_energy": "O 61%, Ge 21%, V 18%"}, {"frequency_cm-1": 283, "symmetry": "Au (∥ b)", "relative_intensity": 0, "raman_active": false, "kinetic_energy": "O 58%, Ge 33%"}, {"frequency_cm-1": 302, "symmetry": "Bg", "relative_intensity": null, "raman_active": true, "kinetic_energy": "O 63%, Ge 29%"}, {"frequency_cm-1": 317, "symmetry": "Bu (⊥ b)", "relative_intensity": 0, "raman_active": false, "kinetic_energy": "O 89%"}, {"frequency_cm-1": 323, "symmetry": "Ag", "relative_intensity": null, "raman_active": true, "kinetic_energy": "O 80%"}, {"frequency_cm-1": 346, "symmetry": "Bg", "relative_intensity": null, "raman_active": true, "kinetic_energy": "O 78%, Ge 16%"}, {"frequency_cm-1": 354, "symmetry": "Ag", "relative_intensity": null, "raman_active": true, "kinetic_energy": "O 60%, V 26%"}, {"frequency_cm-1": 355, "symmetry": "Au (∥ b)", "relative_intensity": 2, "raman_active": false, "kinetic_energy": "O 73%, Ge 15%"}, {"frequency_cm-1": 363, "symmetry": "Bg", "relative_intensity": null, "raman_active": true, "kinetic_energy": "V 63%, O 25%"}, {"frequency_cm-1": 391, "symmetry": "Bu (⊥ b)", "relative_intensity": 6, "raman_active": false, "kinetic_energy": "V 46%, O 29%, Ge 25%"}, {"frequency_cm-1": 394, "symmetry": "Ag", "relative_intensity": null, "raman_active": true, "kinetic_energy": "O 44%, V 42%"}, {"frequency_cm-1": 395, "symmetry": "Au (∥ b)", "relative_intensity": 5, "raman_active": false, "kinetic_energy": "O 58%, V 31%"}, {"frequency_cm-1": 432, "symmetry": "Au (∥ b)", "relative_intensity": 5, "raman_active": false, "kinetic_energy": "O 57%, V 33%"}, {"frequency_cm-1": 433, "symmetry": "Ag", "relative_intensity": null, "raman_active": true, "kinetic_energy": "O 69%, V 22%"}, {"frequency_cm-1": 438, "symmetry": "Bu (⊥ b)", "relative_intensity": 21, "raman_active": false, "kinetic_energy": "O 56%, V 26%, Ge 19%"}, {"frequency_cm-1": 461, "symmetry": "Bg", "relative_intensity": null, "raman_active": true, "kinetic_energy": "O 51%, V 38%"}, {"frequency_cm-1": 473, "symmetry": "Ag", "relative_intensity": null, "raman_active": true, "kinetic_energy": "O 56%, Ge 36%"}, {"frequency_cm-1": 485, "symmetry": "Au (∥ b)", "relative_intensity": 6, "raman_active": false, "kinetic_energy": "O 49%, Ge 44%"}, {"frequency_cm-1": 496, "symmetry": "Bg", "relative_intensity": null, "raman_active": true, "kinetic_energy": "O 93%"}, {"frequency_cm-1": 506, "symmetry": "Au (∥ b)", "relative_intensity": 70, "raman_active": false, "kinetic_energy": "O 70%, V 20%"}, {"frequency_cm-1": 514, "symmetry": "Ag", "relative_intensity": null, "raman_active": true, "kinetic_energy": "O 62%, V 22%, Ge 16%"}, {"frequency_cm-1": 524, "symmetry": "Bu (⊥ b)", "relative_intensity": 34, "raman_active": false, "kinetic_energy": "O 68%, V 23%"}, {"frequency_cm-1": 552, "symmetry": "Bg", "relative_intensity": null, "raman_active": true, "kinetic_energy": "O 67%, V 20%"}, {"frequency_cm-1": 555, "symmetry": "Ag", "relative_intensity": null, "raman_active": true, "kinetic_energy": "O 80%"}, {"frequency_cm-1": 594, "symmetry": "Bu (⊥ b)", "relative_intensity": 15, "raman_active": false, "kinetic_energy": "O 77%"}, {"frequency_cm-1": 596, "symmetry": "Au (∥ b)", "relative_intensity": 0, "raman_active": false, "kinetic_energy": "O 82%"}, {"frequency_cm-1": 715, "symmetry": "Bu (⊥ b)", "relative_intensity": 100, "raman_active": false, "kinetic_energy": "O 87%", "motion": "stretches Ge–O"}, {"frequency_cm-1": 737, "symmetry": "Au (∥ b)", "relative_intensity": 47, "raman_active": false, "kinetic_energy": "O 88%", "motion": "stretches Ge–O"}, {"frequency_cm-1": 738, "symmetry": "Bu (⊥ b)", "relative_intensity": 69, "raman_active": false, "kinetic_energy": "O 89%", "motion": "stretches Ge–O"}, {"frequency_cm-1": 748, "symmetry": "Ag", "relative_intensity": null, "raman_active": true, "kinetic_energy": "O 90%", "motion": "stretches Ge–O"}, {"frequency_cm-1": 760, "symmetry": "Bg", "relative_intensity": null, "raman_active": true, "kinetic_energy": "O 90%", "motion": "stretches Ge–O"}, {"frequency_cm-1": 779, "symmetry": "Au (∥ b)", "relative_intensity": 14, "raman_active": false, "kinetic_energy": "O 88%", "motion": "stretches Ge–O"}, {"frequency_cm-1": 782, "symmetry": "Ag", "relative_intensity": null, "raman_active": true, "kinetic_energy": "O 90%", "motion": "stretches Ge–O"}, {"frequency_cm-1": 794, "symmetry": "Bg", "relative_intensity": null, "raman_active": true, "kinetic_energy": "O 90%", "motion": "stretches Ge–O"}, {"frequency_cm-1": 848, "symmetry": "Bu (⊥ b)", "relative_intensity": 27, "raman_active": false, "kinetic_energy": "O 90%", "motion": "stretches Ge–O"}, {"frequency_cm-1": 876, "symmetry": "Ag", "relative_intensity": null, "raman_active": true, "kinetic_energy": "O 95%", "motion": "stretches Ge–O"}, {"frequency_cm-1": 891, "symmetry": "Au (∥ b)", "relative_intensity": 34, "raman_active": false, "kinetic_energy": "O 90%", "motion": "stretches Ge–O"}, {"frequency_cm-1": 897, "symmetry": "Bg", "relative_intensity": null, "raman_active": true, "kinetic_energy": "O 87%", "motion": "stretches Ge–O"}, {"frequency_cm-1": 912, "symmetry": "Bu (⊥ b)", "relative_intensity": 24, "raman_active": false, "kinetic_energy": "O 96%", "motion": "stretches Ge–O"}, {"frequency_cm-1": 919, "symmetry": "Bg", "relative_intensity": null, "raman_active": true, "kinetic_energy": "O 95%", "motion": "stretches Ge–O"}]}, "ground_state": {"method": "r²SCAN+U", "program": "dft", "energy_above_hull_meV_per_atom": 58, "magnetic_order": "antiferromagnetic"}, "notes_on_the_results": {"notes": ["The Born charges, as means over directions and each element's atoms, are 3.76 for Ge, 3.23 for V and −2.00 for O. A line's dipole needn't follow from the mean Born charges, since their principal values run from 2.54 to 3.73 for V and from −3.64 to −0.98 for O."]}, "run_times": {"this_property": ["r²SCAN+U finite-difference Γ-point phonons with their ground state (22 atoms, 48 k-points, spin-polarised): 46 min on 16 vCPUs (AMD EPYC).", "r²SCAN+U single point with Berry-phase polarisation, 35 runs (22 atoms, 108 k-points, spin-polarised): 2.2 to 4.7 min each on 16 vCPUs (AMD EPYC), summing to 1.9 h.", "HSE06 single point (22 atoms, 18 k-points, spin-polarised): 3.2 min on 16 vCPUs (AMD EPYC).", "HSE06 DFPT permittivity and Born charges with their ground state (22 atoms, 18 k-points, spin-polarised): 20 min on 32 vCPUs (AMD EPYC).", "Together these used 54 vCPU-hours."]}}